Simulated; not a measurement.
{"material": "amorphous Y₆₉Si₁₈La₁₃ oxynitride with 25% N", "family": "amorphous high-κ oxides", "design": {"base": "Y", "second": "Si", "second_percent": 18, "third": "La", "third_percent": 13, "fourth": null, "fourth_percent": 0, "nitrogen": 25}, "nominal_atomic_percent": {"La": 5.39, "N": 14.64, "O": 43.92, "Si": 7.46, "Y": 28.59}, "method": "One cell of this glass, which learned potentials quenched from the melt and DFT then relaxed. One cell's values scatter about the glass's. Springs kept the hot anions from pairing. So fast a quench leaves more disorder than a real glass has, and the composition may really crystallise or unmix. VASP then calculated the cells in r²SCAN+rVV10 at one k-point, without spin. A cell counts as relaxed if no force is over 0.15 eV/Å. A learned potential proposes how the ions follow a strain or a field, and directions in which it slides are pinned. That can leave one cell's modulus a fifth too high. The moduli are Voigt's averages, an upper bound. Neighbours are counted within 1.32 times the cation's usual distance to its three nearest anions, and their means are over the cations. The mean bond length averages each kind of bond's median. The formation energy is from the elements' crystals and molecules, whose runs had their own cutoff and k-meshes, with no correction. The electrons' responses are plain r²SCAN's. The spectrum is of independent electrons on a finer mesh, with the empty bands raised by HSE06's shift. Tauc's line is fitted where α is 30,000 to 200,000 per cm, and no gap is given where it ends well below the cells' lowest transitions. The index is at 633 nm, from ε∞ in a finite field, with that spectrum's dispersion.", "check_against_measurements": {"summary": "Against measurements on dense films and bulk glasses of oxides and oxynitrides, this method's mean error, and its root-mean-square error in a change, were: density 1% low and 5% (45 cases); Young's modulus 18% low and 21% (29 cases); index 1% high and 3% (34 cases); dielectric constant κ 3% low and 37% (76 cases); Tauc gap 13% low and 23% (31 cases, and 1 with no value). Over amorphous materials of all sorts, they were 1% high and 2% for 50 bond lengths, and 1% high and 13% for 53 coordination numbers. No formation energy or thermal conductivity was compared.", "properties": {"density": {"bar": "met", "least_change_taken_as_resolved": "12%"}, "Young's modulus": {"bar": "missed, with an error in a change of 21% (23% among films), against a bar of 11% and 64% for predicting no change", "least_change_taken_as_resolved": "26%"}, "refractive index": {"bar": "missed, with an error in a change of 4.1% among films, against a bar of 3.5% and 19% for predicting no change", "least_change_taken_as_resolved": "7%"}, "dielectric constant κ": {"bar": "missed, with an error in a change of 37% (45% among films), against a bar of 15% and 90% for predicting no change", "least_change_taken_as_resolved": "57%"}, "Tauc gap": {"bar": "missed, with an error in a change of 23%, against a bar of 9% and 39% for predicting no change", "least_change_taken_as_resolved": "26%"}, "mean bond length": {"bar": "missed, with an error in a change of 2.7% among films, against a bar of 2% and 22% for predicting no change", "least_change_taken_as_resolved": "4%"}, "mean coordination number": {"bar": "missed, with an error in a change of 13% (15% among films), against a bar of 10% and 69% for predicting no change", "least_change_taken_as_resolved": "17%"}}}, "atoms_in_the_cell": {"La": 6, "N": 15, "O": 44, "Si": 7, "Y": 29}, "density_g_per_cm3": 5.217, "youngs_modulus_gpa": 108.127, "mean_coordination": 5.857, "mean_bond_length_angstrom": 2.282, "formation_energy_ev_per_atom": -3.143, "static_dielectric_constant": 20.664, "refractive_index": 2.128, "tauc_gap_ev": 3.687, "bulk_modulus_gpa": 103.757, "shear_modulus_gpa": 40.762, "electronic_dielectric_constant": 4.344, "hse06_gap_between_levels_at_gamma_ev": 3.428, "failures": [], "structure_from_the_learned_potential": {"cubic_cell_side_angstrom": 11.304, "positions_angstrom": {"La": [[2.633, 3.867, 3.179], [7.082, 5.775, 3.902], [1.959, 0.483, 9.53], [6.647, 7.995, 6.328], [5.402, 2.744, 8.181], [7.999, 5.436, 8.616]], "N": [[6.235, 2.073, 5.526], [2.688, 6.237, 2.582], [0.414, 3.366, 4.614], [8.63, 3.642, 3.839], [3.192, 9.229, 5.496], [3.658, 3.576, 5.435], [4.572, 7.357, 7.291], [1.345, 3.912, 7.266], [6.925, 3.449, 1.549], [5.735, 8.887, 0.004], [9.431, 2.455, 1.526], [1.38, 2.992, 9.893], [7.963, 0.428, 10.653], [8.816, 5.522, 1.865], [3.175, 1.818, 7.993]], "O": [[4.188, 8.377, 2.715], [1.636, 9.774, 10.77], [9.616, 4.216, 10.011], [1.941, 7.305, 7.17], [8.558, 0.11, 3.647], [0.512, 0.968, 7.658], [6.153, 5.705, 9.937], [5.882, 0.415, 8.017], [4.764, 2.441, 3.24], [8.771, 7.205, 7.491], [4.725, 6.339, 4.405], [3.628, 0.948, 5.008], [2.039, 1.87, 1.846], [5.548, 6.253, 1.9], [7.047, 8.284, 3.461], [7.909, 3.013, 8.305], [10.193, 4.609, 6.684], [0.423, 7.19, 11.052], [0.381, 4.643, 1.434], [5.99, 10.232, 5.541], [9.359, 1.461, 5.993], [9.153, 11.08, 8.276], [8.763, 9.619, 6.059], [10.388, 1.437, 10.12], [3.603, 4.456, 8.594], [3.193, 7.318, 10.583], [3.772, 10.97, 2.239], [11.063, 0.14, 1.826], [8.639, 7.218, 10.504], [11.241, 8.836, 4.931], [0.585, 0.446, 4.824], [6.396, 0.283, 1.943], [9.347, 6.791, 4.5], [5.727, 2.57, 10.513], [10.063, 10.137, 10.507], [9.161, 9.054, 1.703], [4.022, 0.057, 10.807], [6.73, 8.989, 8.523], [7.054, 5.304, 6.281], [3.513, 3.99, 0.899], [11.042, 8.843, 7.992], [1.532, 9.207, 2.328], [3.105, 9.521, 8.2], [0.795, 5.871, 5.231]], "Si": [[4.285, 6.757, 2.873], [4.64, 2.321, 4.912], [2.395, 3.325, 8.555], [3.233, 8.365, 6.942], [0.388, 4.403, 5.961], [9.407, 0.166, 9.834], [8.494, 3.814, 2.072]], "Y": [[3.408, 5.485, 6.585], [6.042, 10.774, 10.038], [10.507, 5.18, 3.467], [5.463, 10.02, 3.386], [4.245, 10.981, 6.681], [1.828, 1.923, 6.036], [7.333, 7.767, 1.042], [7.577, 0.16, 6.525], [5.132, 7.563, 9.522], [10.795, 10.671, 6.535], [3.552, 9.344, 0.688], [7.978, 2.611, 10.76], [9.125, 9.011, 3.957], [10.228, 1.66, 3.929], [4.366, 1.504, 1.132], [1.92, 8.048, 4.104], [10.767, 2.923, 8.484], [10.658, 7.28, 6.369], [1.475, 8.175, 9.305], [11.281, 9.256, 0.831], [8.942, 8.79, 8.933], [6.963, 1.889, 3.282], [10.086, 5.786, 0.08], [8.762, 11.256, 1.433], [0.248, 2.455, 0.638], [1.742, 0.001, 2.996], [8.205, 3.387, 6.062], [2.162, 5.721, 0.464], [5.465, 4.557, 0.347]]}}, "structure_relaxed_by_dft": {"cubic_cell_side_angstrom": 11.291, "positions_angstrom": {"La": [[2.617, 3.89, 3.177], [7.05, 5.765, 3.894], [1.948, 0.474, 9.518], [6.656, 7.995, 6.327], [5.408, 2.749, 8.141], [7.996, 5.431, 8.614]], "N": [[6.221, 2.055, 5.522], [2.685, 6.226, 2.515], [0.403, 3.368, 4.617], [8.623, 3.636, 3.83], [3.122, 9.236, 5.51], [3.647, 3.569, 5.433], [4.568, 7.372, 7.267], [1.349, 3.935, 7.276], [6.899, 3.45, 1.544], [5.74, 8.891, 0.014], [9.412, 2.457, 1.512], [1.379, 3.019, 9.899], [7.958, 0.419, 10.623], [8.786, 5.519, 1.865], [3.171, 1.826, 7.988]], "O": [[4.184, 8.368, 2.731], [1.637, 9.767, 10.769], [9.618, 4.224, 10.0], [1.931, 7.281, 7.194], [8.542, 0.096, 3.64], [0.502, 0.975, 7.647], [6.16, 5.739, 9.942], [5.864, 0.416, 8.0], [4.758, 2.434, 3.235], [8.766, 7.195, 7.488], [4.678, 6.3, 4.381], [3.609, 0.946, 4.997], [2.028, 1.865, 1.897], [5.543, 6.248, 1.879], [7.039, 8.261, 3.445], [7.941, 2.987, 8.29], [10.188, 4.634, 6.668], [0.43, 7.181, 11.06], [0.383, 4.622, 1.452], [5.978, 10.206, 5.518], [9.355, 1.449, 5.978], [9.153, 11.074, 8.256], [8.75, 9.599, 6.056], [10.387, 1.438, 10.107], [3.62, 4.454, 8.595], [3.192, 7.294, 10.566], [3.788, 10.955, 2.248], [11.056, 0.145, 1.842], [8.649, 7.207, 10.479], [11.22, 8.819, 4.903], [0.581, 0.449, 4.832], [6.402, 0.292, 1.912], [9.315, 6.781, 4.511], [5.732, 2.563, 10.47], [10.07, 10.126, 10.492], [9.159, 9.029, 1.694], [3.99, 0.057, 10.808], [6.728, 9.002, 8.501], [7.011, 5.255, 6.298], [3.514, 3.939, 0.894], [11.025, 8.834, 7.983], [1.542, 9.196, 2.338], [3.099, 9.507, 8.22], [0.812, 5.88, 5.21]], "Si": [[4.269, 6.745, 2.842], [4.632, 2.32, 4.903], [2.398, 3.329, 8.562], [3.205, 8.359, 6.945], [0.405, 4.415, 5.958], [9.408, 0.166, 9.817], [8.473, 3.809, 2.057]], "Y": [[3.433, 5.48, 6.576], [6.013, 10.791, 10.037], [10.469, 5.173, 3.475], [5.491, 10.0, 3.358], [4.237, 10.96, 6.661], [1.824, 1.929, 6.039], [7.329, 7.729, 1.025], [7.564, 0.16, 6.521], [5.115, 7.579, 9.505], [10.778, 10.668, 6.525], [3.54, 9.333, 0.7], [7.968, 2.603, 10.724], [9.119, 9.001, 3.947], [10.229, 1.65, 3.905], [4.343, 1.521, 1.139], [1.914, 8.009, 4.101], [10.752, 2.923, 8.473], [10.646, 7.276, 6.36], [1.459, 8.163, 9.31], [11.275, 9.261, 0.847], [8.928, 8.791, 8.925], [6.955, 1.878, 3.271], [10.081, 5.779, 0.093], [8.746, 11.232, 1.424], [0.254, 2.442, 0.654], [1.774, 11.278, 3.045], [8.223, 3.379, 6.052], [2.156, 5.668, 0.412], [5.452, 4.55, 0.326]]}}, "run_times": ["melt and quench on the learned potential PET-MAD-S 1.6 (with VASP's single points, to correct its pressure), 6 runs (99 to 104 atoms): 4,924 to 7,216 s each on 4 vCPUs (AMD EPYC, Intel Xeon).", "r²SCAN+rVV10 relaxation in VASP, 6 runs (99 to 104 atoms): 311 to 2,035 s each on 16 vCPUs (AMD EPYC, Intel Xeon).", "r²SCAN response to a field in VASP, 4 runs (99 to 104 atoms): 1,614 to 3,369 s each on 16 vCPUs (AMD EPYC, Intel Xeon).", "r²SCAN+rVV10 force constants in VASP, 4 runs (99 to 104 atoms): 365 to 942 s each on 16 vCPUs (AMD EPYC, Intel Xeon).", "r²SCAN+rVV10 elastic constants in VASP, 6 runs (99 to 104 atoms): 781 to 1,503 s each on 16 vCPUs (AMD EPYC, Intel Xeon).", "HSE06 levels in VASP, 4 runs (99 to 104 atoms): 241 to 464 s each on 16 vCPUs (AMD EPYC, Intel Xeon).", "r²SCAN optical spectrum in VASP, 4 runs (99 to 104 atoms): 709 to 1,417 s each on 16 vCPUs (AMD EPYC, Intel Xeon)."]}